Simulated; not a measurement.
{"step": "CCCH(O)O* → HCOO* + C2*", "face": "Ir(100)", "about": "Part of a network of reactions for the thermal atomic layer deposition of Ir on itself. The slab was cut from the crystal at rev-vdW-DF2's lattice (a = 3.859 Å), and is 7.7 Å thick, with its lowest 60% of atoms held. In rev-vdW-DF2 its surface energy is 22% above that of the lowest face that was tried, (111). In rev-vdW-DF2's tests of this slab with Cl, CO and an adatom, a finer k-mesh than the energies' moved an energy of adsorption by up to 0.009 eV (0.5%), a wider cell (where the site was the same) by 0.02 eV (0.9%), and more held layers by 0.06 eV (3.3%), where the percentages are of those energies' mean size. This face is as it was cut. A real clean Ir(100) takes on a denser, nearly hexagonal top layer, which many adsorbates undo, and which wasn't calculated.", "method": "Plane-wave PAW DFT in our DFT code. rev-vdW-DF2 made the structures and vibrations, from starts that learned potentials proposed, and r²SCAN+rVV10, optB88-vdW and RPBE are single points on those structures. optB88-vdW is close kin to rev-vdW-DF2, so their agreement shows little, and RPBE has no dispersion, so it binds large fragments too weakly. A star marks what is adsorbed. Each fragment is alone in its cell on a clean face, where a film that grows is crowded and rough. Energies are electronic, with no zero-point energy unless they say so. The slab is Ir80, with its lowest 48 atoms held, in a cell of 1.19 nm² by 25 Å, with a dipole correction. Its k-mesh is 2×2 shifted for structures and 3×3 shifted for energies, which are extrapolated from a Gaussian smearing of 0.2 eV. Each energy had a search for lower electronic states. rev-vdW-DF2's also tested for a magnet, and the other methods have spin only where it found one. Wavenumbers are with the slab held still, so by the reduced mass the stretch of a bond to one of its atoms is too low, by up to about half where that atom is much the lighter. Reactants and products are each at their lowest found, and apart, from runs that aren't among those timed here. Atoms count as bonded within 1.22 times the sum of their covalent radii plus 0.1 Å, and hollows of different stacking aren't told apart.", "search": "The learned potential PET-MAD began 18 scans and 40 guesses with the bonds half made, and refined the lowest, which it also tried at 24 other places. Another learned potential climbed from 32 copies of the lowest tops. DFT tried 4 of the lowest paths, and a lower one may exist. Moves between sites and conformers are taken to be faster than the step. One calculator jumped between all these structures, which is the likely cause of any warning on its trajectory's energy.", "known_errors": ["Against 15 barriers of small molecules on Ru, Rh, Ir and NiAl, derived from measurements (three are those of functionals that match molecular beams, one of them RPBE), the mean absolute error was 0.41 eV (46% of the mean size) in rev-vdW-DF2, 0.50 (55%) in r²SCAN+rVV10, 0.35 (39%) in optB88-vdW and 0.16 (18%) in RPBE. On average rev-vdW-DF2 put the 7 from the gas 0.56 eV (77%) too low, the 5 splittings on the surface 0.29 eV (31%) too low and the 3 recombinations 0.28 eV (22%) too high. In rev-vdW-DF2, 29 differences between them of over 0.2 eV (0.87 on average) were 58% off, and 86% had the right sign. So rev-vdW-DF2 missed our pass mark (0.2 eV and 25%, with differences under 50% off and 85% right in sign). RPBE met it. Trends between faces are barely tested. No measured case had a halogen, a precursor or a large ligand, or was on Mo or a silicide.", "A random 162 steps were searched again on PET-MAD alone, about three times as hard and from another seed. In rev-vdW-DF2 its top was over 0.1 eV lower (about 14% of a typical barrier) in 24, and that much higher in 11. Only 10 of the lower ones were converged saddles that lead to the products, and those were at most 0.5 eV lower.", "As a test of the program alone, VASP made r²SCAN+rVV10 single points on the same structures for 1099 steps of smaller fragments without spin. Its barriers differed from our DFT code's by a mean 0.004 eV (0.6% of their mean size), and by at most 0.03."], "outcome": "The top is a saddle that was converged on DFT's forces, with a negative curvature along its mode. DFT relaxations from its two sides gave the structures before and after it. Those could stop at 0.05 eV/Å, so either may be a shelf and no true minimum.", "top_above_the_reactants_eV": {"rev-vdW-DF2": 0.31, "r²SCAN+rVV10": 0.41, "optB88-vdW": 0.32, "RPBE": 0.12, "range": "0.29 eV, 100% of their mean size (0.10 eV without RPBE)"}, "reaction_energy_eV": {"rev-vdW-DF2": -0.76, "r²SCAN+rVV10": -0.69, "optB88-vdW": -0.87, "RPBE": -1.1, "range": "0.41 eV, 48% of their mean size (0.18 eV without RPBE)", "signs": "agree"}, "rates": {"about": "By transition-state theory, at kT/h over the highest in free energy of the top and the two sides, with no tunnelling, diffusion or count of equivalent paths. Where two fragments meet, a constant is per site, and is to be multiplied by both coverages. The adsorbate's atoms vibrate harmonically on a rigid slab, with imaginary modes and those under 50 cm⁻¹ raised to that, which understates the entropy of what is loosely bound.", "°C": [200, 300, 400], "forward": {"rev-vdW-DF2_zero_point_change_to_the_top_eV": -0.07, "rev-vdW-DF2_prefactor_over_the_top_at_300_°C_per_s": "2.7e+13", "log10_rate_constant_per_s": {"rev-vdW-DF2": [10.7, 11.3, 11.7], "r²SCAN+rVV10": [9.7, 10.4, 10.9], "optB88-vdW": [10.6, 11.2, 11.6], "RPBE": [12.8, 13.0, 13.1], "range": [3.1, 2.6, 2.2], "range_without_RPBE": [1.0, 0.9, 0.8]}}, "backward": {"rev-vdW-DF2_zero_point_change_to_the_top_eV": -0.05, "rev-vdW-DF2_prefactor_over_the_top_at_300_°C_per_s": "1.7e+12", "log10_rate_constant_per_s": {"rev-vdW-DF2": [1.2, 3.1, 4.5], "r²SCAN+rVV10": [1.0, 3.0, 4.4], "optB88-vdW": [0.0, 2.2, 3.7], "RPBE": [-0.3, 1.9, 3.4], "range": [1.5, 1.2, 1.1], "range_without_RPBE": [1.2, 0.9, 0.8]}}}, "in_rev-vdW-DF2": {"apart": {"CCCH(O)O*": "C to 2 Ir (×2); O to 2 Ir (×2)", "C2*": "C to 2 Ir (×2)", "HCOO*": "O to 1 Ir (×2)"}, "along_the_path": {"before": {"eV_against_the_top_on_the_structures_mesh": -0.1, "parting_C2–C3_Å": 1.6, "bonded": "C to 4 Ir; C to 2 Ir; O to 1 Ir (×2)"}, "top": {"eV_against_the_top_on_the_structures_mesh": 0.0, "parting_C2–C3_Å": 1.9, "bonded": "C to 4 Ir; C to 2 Ir; O to 1 Ir (×2)"}, "after": {"eV_against_the_top_on_the_structures_mesh": -1.09, "parting_C2–C3_Å": 3.68, "bonded": "C to 2 Ir (×2); O to 1 Ir (×2)"}}, "at_the_top": {"bonds_to_the_slab_Å": {"C1–Ir(s)": [2.13, 2.13, 2.33, 2.34], "C2–Ir(s)": [2.07, 2.07], "O5–Ir(s)": [2.02], "O6–Ir(s)": [2.02]}, "own_bonds_Å": {"C1–C2": 1.4, "C2–C3": 1.9, "C3–H4": 1.1, "C3–O5": 1.34, "C3–O6": 1.34}, "bader_charge_e": -1.24, "bader_charges_e": {"C1": -0.36, "C2": -0.29, "C3": 1.3, "H4": 0.09, "O5": -0.99, "O6": -0.99}, "work_function_eV": {"clean": 5.81, "with_it": 5.69}, "d_band_centre_of_the_bonded_atoms_when_clean_eV": -2.02, "largest_move_of_a_slab_atom_Å": 0.11, "wavenumbers_cm-1": "365i 156 164 236 271 385 411 416 456 464 543 712 912 1057 1137 1168 1264 2978", "structure_Å": "C1 0.00 0.00 1.15; C2 -0.01 -1.36 1.51; C3 -0.01 -3.04 2.39; H4 -0.01 -2.76 3.45; O5 1.13 -3.64 2.02; O6 -1.14 -3.64 2.02; Ir(s) 1.35 1.25 0.08; Ir(s) 1.42 -1.46 0.00; Ir(s) -1.36 1.25 0.08; Ir(s) -1.43 -1.46 0.00; Ir(s) 1.41 -4.19 0.10; Ir(s) -1.42 -4.19 0.10"}}, "run_times": ["a search for a fragment's poses with the learned potential PET-MAD (86 atoms): 572 s on 16 vCPUs (AMD EPYC).", "a search for a step's saddles with the learned potential PET-MAD (86 atoms): 1,537 s on 16 vCPUs (Intel Xeon).", "rev-vdW-DF2 search for a saddle and its ends in our DFT code, with the learned potential PET-MAD choosing the steps, 2 runs (86 atoms): 580 to 954 s each on 16 vCPUs (AMD EPYC).", "rev-vdW-DF2 relaxation of a slab in our DFT code (80 atoms): 58 s on 16 vCPUs (Intel Xeon).", "rev-vdW-DF2 single point on a slab in our DFT code, with a search for lower electronic states, 3 runs (80 to 86 atoms): 29 to 970 s each on 16 vCPUs (AMD EPYC, Intel Xeon).", "r²SCAN+rVV10 single point on a slab in our DFT code, with a search for lower electronic states, 2 runs (80 to 86 atoms): 193 to 229 s each on 16 vCPUs (AMD EPYC).", "optB88-vdW single point on a slab in our DFT code, with a search for lower electronic states, 2 runs (80 to 86 atoms): 49 to 72 s each on 16 vCPUs (AMD EPYC).", "RPBE single point on a slab in our DFT code, with a search for lower electronic states, 2 runs (80 to 86 atoms): 56 s each on 16 vCPUs (AMD EPYC).", "searches for saddles and their ends with a learned potential, and not DFT (86 atoms): 20 s on one shared H100.", "rev-vdW-DF2 force constants of an adsorbate by finite differences in our DFT code (86 atoms): 1,430 s on 16 vCPUs (AMD EPYC)."]}